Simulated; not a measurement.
{"formula": "Mg2TeSe", "space_group": "R3m", "property": "infrared spectrum", "method": {"name": "r²SCAN+rVV10, from the harmonic vibrations at Γ and the Born charges, with the response to a field in r²SCAN", "program": "dft", "known_error": "In our tests of r²SCAN on 200 measured infrared and Raman lines of 41 crystals, half of the frequencies were within 1.6% and nine in ten within 7%, soft ones worst, but no intensity was compared with a measurement."}, "notes": ["By symmetry, the optical modes are 3A1 + 3E, seen in both Raman and infrared spectra.", "Only a few kinds of bond are examined in naming a mode's motion, so it may also stretch others.", "The lines are at their harmonic, transverse frequencies. Stability away from Γ wasn't calculated. Intensities are areas, averaged over directions and for a mole of the formula as it's written. A relative one has the largest as 100. Brackets give the direction of the field that is absorbed. Only the main shares of the kinetic energy are given.", "The values leave out spin–orbit coupling.", "The remaining notes are on the crystal's structure and ground state.", "The gap in r²SCAN+rVV10 is typically 20 to 30% too narrow, by our tests.", "With spin–orbit coupling a gap in r²SCAN+rVV10 is usually too narrow, so it needn't be nearer the real one than the gap without."], "caution": "The crystal's structure or ground state is in some doubt; see the notes after the results.", "values": {"infrared_active_lines": 6, "strongest_line_cm-1": 259, "its_intensity_km_per_mol": 406, "total_intensity_km_per_mol": 1094, "highest_polar_longitudinal_frequency_cm-1": 329, "lines": [{"frequency_cm-1": 48, "symmetry": "E (⊥ c)", "relative_intensity": 0, "raman_active": true, "kinetic_energy": "Se 45%, Te 35%, Mg 20%"}, {"frequency_cm-1": 145, "symmetry": "A1 (∥ c)", "relative_intensity": 0, "raman_active": true, "kinetic_energy": "Se 55%, Te 42%"}, {"frequency_cm-1": 245, "symmetry": "E (⊥ c)", "relative_intensity": 78, "raman_active": true, "kinetic_energy": "Mg 76%, Se 24%", "motion": "stretches Mg–Se"}, {"frequency_cm-1": 251, "symmetry": "A1 (∥ c)", "relative_intensity": 76, "raman_active": true, "kinetic_energy": "Mg 85%", "motion": "stretches Mg–Te"}, {"frequency_cm-1": 259, "symmetry": "E (⊥ c)", "relative_intensity": 100, "raman_active": true, "kinetic_energy": "Mg 85%", "motion": "stretches Mg–Te"}, {"frequency_cm-1": 304, "symmetry": "A1 (∥ c)", "relative_intensity": 16, "raman_active": true, "kinetic_energy": "Mg 93%", "motion": "stretches Mg–Se"}]}, "structure": {"cell": {"a": 4.368, "c": 21.47}, "sites": [["Mg", "3a", 0, 0, 0], ["Mg", "3a", 0, 0, 0.4874], ["Te", "3a", 0, 0, 0.617], ["Se", "3a", 0, 0, 0.1196]], "relaxed_in": "r²SCAN+rVV10", "starting_structure": "a calculated one from the Materials Project"}, "ground_state": {"method": "r²SCAN+rVV10", "program": "dft", "energy_above_hull_meV_per_atom": 38, "magnetic_order": "none"}, "notes_on_the_results": {"notes": ["The Born charges, as means over directions and each element's atoms, are 1.90 for Mg, −1.81 for Te and −1.99 for Se.", "The remaining notes are on the crystal's structure and ground state.", "Another structure of this formula, one from Alexandria in space group I-42d, lies 16 meV per atom below the crystal."]}, "run_times": {"this_property": ["r²SCAN+rVV10 finite-difference Γ-point phonons with their ground state (4 atoms, 108 k-points): 34 s on 4 vCPUs (AMD EPYC).", "r²SCAN DFPT permittivity and Born charges with their ground state (4 atoms, 108 k-points, further k-points of its own for the field's response): 17 s on 4 vCPUs (AMD EPYC 9R45).", "Together these used 3.4 vCPU-minutes."]}}